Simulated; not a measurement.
{"material": "amorphous In₅₃Ga₃₇Si₁₀ oxide", "family": "amorphous oxide semiconductors", "design": {"base": "In", "second": "Ga", "second_percent": 37, "third": "Si", "third_percent": 10, "fourth": null, "fourth_percent": 0}, "nominal_atomic_percent": {"Ga": 14.51, "In": 20.78, "O": 60.78, "Si": 3.92}, "method": "One cell of this glass, which learned potentials quenched from the melt and DFT then relaxed. One cell's values scatter about the glass's. Springs kept the hot anions from pairing. So fast a quench leaves more disorder than a real glass has, and the composition may really crystallise or unmix. VASP then calculated the cells in r²SCAN+rVV10 at one k-point, without spin. A cell counts as relaxed if no force is over 0.15 eV/Å. A learned potential proposes how the ions follow a strain or a field, and directions in which it slides are pinned. That can leave one cell's modulus a fifth too high. The moduli are Voigt's averages, an upper bound. Neighbours are counted within 1.32 times the cation's usual distance to its three nearest anions, and their means are over the cations. The mean bond length averages each kind of bond's median. The formation energy is from the elements' crystals and molecules, whose runs had their own cutoff and k-meshes, with no correction. The electrons' responses are plain r²SCAN's. The spectrum is of independent electrons on a finer mesh, with the empty bands raised by HSE06's shift. Tauc's line is fitted where α is 30,000 to 200,000 per cm, and no gap is given where it ends well below the cells' lowest transitions. The index is at 633 nm, from ε∞ in a finite field, with that spectrum's dispersion.", "check_against_measurements": {"summary": "Against measurements on dense films and bulk glasses of oxides and oxynitrides, this method's mean error, and its root-mean-square error in a change, were: density 1% low and 5% (45 cases); Young's modulus 18% low and 21% (29 cases); index 1% high and 3% (34 cases); dielectric constant κ 3% low and 37% (76 cases); Tauc gap 13% low and 23% (31 cases, and 1 with no value). Over amorphous materials of all sorts, they were 1% high and 2% for 50 bond lengths, and 1% high and 13% for 53 coordination numbers. No formation energy or thermal conductivity was compared.", "properties": {"density": {"bar": "met", "least_change_taken_as_resolved": "12%"}, "Young's modulus": {"bar": "missed, with an error in a change of 21% (23% among films), against a bar of 11% and 64% for predicting no change", "least_change_taken_as_resolved": "26%"}, "refractive index": {"bar": "missed, with an error in a change of 4.1% among films, against a bar of 3.5% and 19% for predicting no change", "least_change_taken_as_resolved": "7%"}, "dielectric constant κ": {"bar": "missed, with an error in a change of 37% (45% among films), against a bar of 15% and 90% for predicting no change", "least_change_taken_as_resolved": "57%"}, "mean bond length": {"bar": "missed, with an error in a change of 2.7% among films, against a bar of 2% and 22% for predicting no change", "least_change_taken_as_resolved": "4%"}, "mean coordination number": {"bar": "missed, with an error in a change of 13% (15% among films), against a bar of 10% and 69% for predicting no change", "least_change_taken_as_resolved": "17%"}}}, "atoms_in_the_cell": {"Ga": 15, "In": 21, "O": 62, "Si": 4}, "density_g_per_cm3": 5.936, "youngs_modulus_gpa": 114.83, "mean_coordination": 5.15, "mean_bond_length_angstrom": 2.031, "formation_energy_ev_per_atom": -2.009, "bulk_modulus_gpa": 123.917, "shear_modulus_gpa": 42.67, "failures": [], "structure_from_the_learned_potential": {"cubic_cell_side_angstrom": 10.866, "positions_angstrom": {"Ga": [[9.887, 5.927, 4.29], [3.663, 5.289, 1.147], [3.078, 1.08, 6.934], [7.873, 5.543, 0.138], [5.382, 7.782, 10.013], [3.854, 3.103, 9.073], [2.751, 2.967, 4.083], [10.79, 1.019, 7.1], [5.568, 2.495, 5.718], [0.574, 7.626, 6.967], [6.062, 9.77, 1.319], [8.804, 9.56, 7.968], [1.115, 3.999, 1.896], [7.222, 8.206, 5.335], [8.089, 7.472, 2.477]], "In": [[2.361, 6.472, 9.37], [5.011, 7.57, 3.524], [9.832, 9.72, 4.229], [0.784, 9.793, 9.761], [2.004, 6.079, 4.119], [1.302, 4.027, 7.25], [1.391, 0.853, 1.923], [10.452, 2.037, 10.229], [4.767, 2.145, 0.992], [4.415, 0.109, 3.784], [4.312, 5.199, 6.359], [6.617, 4.758, 3.355], [4.024, 8.633, 6.705], [7.6, 0.45, 5.823], [2.828, 8.609, 1.144], [5.551, 0.324, 9.003], [7.176, 6.697, 8.025], [0.216, 6.82, 1.179], [7.436, 3.551, 7.805], [9.9, 2.823, 4.534], [7.59, 1.385, 2.421]], "O": [[1.772, 7.496, 2.558], [3.704, 6.829, 5.155], [8.222, 8.038, 6.877], [7.126, 10.521, 7.717], [8.602, 9.492, 9.813], [8.806, 5.222, 8.133], [8.022, 5.702, 1.916], [8.548, 2.189, 9.062], [4.943, 5.84, 2.352], [0.595, 8.847, 5.441], [2.422, 4.323, 5.464], [5.183, 4.037, 4.795], [6.94, 6.754, 4.222], [0.311, 0.717, 8.83], [9.741, 5.743, 10.537], [9.436, 8.261, 1.203], [0.961, 2.533, 0.804], [10.654, 2.728, 6.464], [7.535, 2.546, 6.036], [9.527, 10.715, 6.469], [0.888, 2.679, 3.49], [6.217, 5.141, 7.178], [5.662, 0.509, 2.075], [6.025, 1.037, 4.647], [2.746, 4.412, 2.772], [4.03, 1.473, 9.978], [3.211, 4.869, 8.236], [2.166, 10.428, 0.472], [4.042, 10.569, 7.594], [3.103, 9.756, 4.94], [5.232, 7.661, 8.174], [9.051, 1.075, 3.862], [8.75, 4.52, 4.405], [6.994, 6.872, 10.097], [10.388, 10.701, 0.475], [0.838, 10.542, 3.625], [8.823, 2.377, 0.78], [4.169, 3.933, 10.853], [4.278, 9.247, 2.461], [6.404, 3.071, 2.166], [7.202, 4.043, 10.184], [3.272, 1.63, 2.672], [7.845, 9.671, 4.434], [5.508, 8.845, 5.261], [0.356, 6.201, 5.58], [7.93, 10.38, 1.385], [6.513, 8.14, 1.955], [3.887, 7.027, 10.837], [1.778, 5.356, 0.525], [0.099, 5.356, 2.781], [6.53, 1.469, 10.592], [10.582, 8.813, 8.141], [2.328, 7.791, 7.635], [9.448, 7.621, 3.746], [0.473, 6.04, 8.263], [5.299, 2.551, 7.69], [1.446, 0.376, 6.194], [5.386, 9.551, 10.478], [1.289, 7.926, 10.552], [3.658, 1.801, 5.319], [0.046, 3.777, 9.091], [2.433, 2.408, 7.976]], "Si": [[1.557, 10.077, 5.036], [10.147, 5.202, 9.044], [9.076, 9.712, 0.455], [7.724, 2.513, 10.45]]}}, "structure_relaxed_by_dft": {"cubic_cell_side_angstrom": 10.846, "positions_angstrom": {"Ga": [[9.851, 5.923, 4.297], [3.644, 5.276, 1.155], [3.074, 1.08, 6.931], [7.851, 5.518, 0.135], [5.371, 7.76, 9.988], [3.825, 3.11, 9.068], [2.767, 2.965, 4.077], [10.774, 1.025, 7.078], [5.568, 2.495, 5.701], [0.565, 7.617, 6.964], [6.053, 9.757, 1.297], [8.782, 9.55, 7.955], [1.1, 3.982, 1.907], [7.214, 8.205, 5.309], [8.079, 7.464, 2.449]], "In": [[2.356, 6.46, 9.361], [4.995, 7.558, 3.519], [9.814, 9.716, 4.2], [0.81, 9.77, 9.728], [1.994, 6.078, 4.119], [1.29, 4.039, 7.234], [1.412, 0.844, 1.91], [10.438, 2.02, 10.211], [4.756, 2.146, 0.995], [4.426, 0.097, 3.785], [4.297, 5.19, 6.346], [6.608, 4.748, 3.355], [4.016, 8.616, 6.682], [7.594, 0.455, 5.808], [2.832, 8.59, 1.136], [5.53, 0.332, 8.979], [7.168, 6.685, 7.987], [0.214, 6.805, 1.181], [7.396, 3.533, 7.815], [9.882, 2.832, 4.516], [7.567, 1.379, 2.446]], "O": [[1.769, 7.487, 2.56], [3.692, 6.834, 5.161], [8.227, 8.024, 6.849], [7.104, 10.508, 7.694], [8.557, 9.49, 9.8], [8.779, 5.207, 8.12], [8.012, 5.679, 1.918], [8.538, 2.173, 9.053], [4.931, 5.825, 2.361], [0.588, 8.825, 5.429], [2.419, 4.322, 5.456], [5.156, 4.032, 4.776], [6.916, 6.737, 4.218], [0.322, 0.707, 8.809], [9.719, 5.728, 10.527], [9.426, 8.245, 1.191], [0.969, 2.522, 0.797], [10.643, 2.736, 6.438], [7.532, 2.547, 6.036], [9.512, 10.691, 6.448], [0.892, 2.672, 3.488], [6.191, 5.122, 7.169], [5.646, 0.509, 2.066], [6.046, 1.053, 4.601], [2.743, 4.411, 2.769], [4.013, 1.473, 9.968], [3.202, 4.867, 8.225], [2.183, 10.409, 0.453], [4.021, 10.534, 7.595], [3.103, 9.727, 4.924], [5.228, 7.647, 8.139], [9.058, 1.071, 3.857], [8.706, 4.512, 4.399], [6.982, 6.85, 10.063], [10.384, 10.685, 0.468], [0.847, 10.515, 3.602], [8.809, 2.369, 0.799], [4.169, 3.938, 10.829], [4.266, 9.231, 2.458], [6.391, 3.07, 2.16], [7.169, 4.012, 10.166], [3.276, 1.626, 2.673], [7.825, 9.669, 4.396], [5.499, 8.866, 5.236], [0.345, 6.183, 5.593], [7.931, 10.357, 1.41], [6.491, 8.112, 1.925], [3.882, 7.005, 10.826], [1.758, 5.338, 0.52], [0.086, 5.344, 2.79], [6.522, 1.433, 10.58], [10.551, 8.791, 8.147], [2.323, 7.797, 7.641], [9.43, 7.621, 3.737], [0.47, 6.033, 8.26], [5.288, 2.526, 7.683], [1.448, 0.377, 6.17], [5.359, 9.538, 10.44], [1.286, 7.911, 10.537], [3.672, 1.79, 5.312], [0.04, 3.762, 9.076], [2.41, 2.415, 7.956]], "Si": [[1.557, 10.051, 5.02], [10.123, 5.19, 9.033], [9.066, 9.703, 0.454], [7.709, 2.485, 10.446]]}}, "run_times": ["melt and quench on the learned potential PET-MAD-S 1.6 (with VASP's single points, to correct its pressure), 6 runs (97 to 102 atoms): 2,190 to 5,021 s each on 16 vCPUs (AMD EPYC, Intel Xeon).", "r²SCAN+rVV10 relaxation in VASP, 6 runs (97 to 102 atoms): 1,191 to 10,578 s each on 16 vCPUs (AMD EPYC, Intel Xeon).", "r²SCAN response to a field in VASP, 4 runs (97 to 102 atoms): 1,252 to 3,973 s each on 16 vCPUs (AMD EPYC, Intel Xeon).", "r²SCAN+rVV10 force constants in VASP, 4 runs (97 to 102 atoms): 1,587 to 3,876 s each on 16 vCPUs (AMD EPYC).", "r²SCAN+rVV10 elastic constants in VASP, 6 runs (97 to 102 atoms): 2,137 to 4,511 s each on 16 vCPUs (AMD EPYC).", "HSE06 levels in VASP, 4 runs (97 to 102 atoms): 213 to 409 s each on 16 vCPUs (AMD EPYC, Intel Xeon).", "r²SCAN optical spectrum in VASP, 4 runs (97 to 102 atoms): 1,372 to 2,405 s each on 16 vCPUs (AMD EPYC)."]}